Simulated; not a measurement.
{"formula": "Hf6ZnC4", "space_group": "Cmcm", "property": "orbital make-up of the electronic states", "method": {"name": "r²SCAN, with Löwdin's projections of the states", "program": "our DFT code", "known_error": "In our tests on 61 crystals, our DFT code and VASP agreed within 0.05 eV on a centre and 1 point on a share nine times in ten, but another choice of orbitals often changes a share by 10 to 60% of itself, and typically moves a centre by 0.1 eV, or by 0.3 for an early metal's d and 0.7 for a metal's p."}, "notes": ["Our DFT code projects the states on free atoms' orbitals, made orthogonal by Löwdin's method, and our own script averages over energy, so counts and shares are approximate.", "A shell's centre is the mean energy of the middle 80% of its filled states, over all its element's atoms, and its marks are the means around their 10% and 90% points. Its count includes its share of the bonds, so a formally empty shell has one too.", "In our tests against measurement (in arXiv:1505.05245 and arXiv:2007.11150), r²SCAN put the d states of Zn and Cd 1.6 to 3.2 eV too high.", "Energies are from the Fermi level, and states are counted down to −17 eV. A shell may have gaps between its marks, so its centre is a mean and needn't be a level. Weight in a distant band can pull a mark far out, and the centre too.", "Densities of states are of both spins, and are converged to about 5%, except beside narrow peaks and in dips. Those at the Fermi level are averaged over about 0.1 eV, so beside a steep edge they take in its tail.", "The rest of the states lies in shells that aren't named, such as most elements' outer s, or in no orbital, as between the atoms. Most metals' empty p shells aren't projected on, so their neighbours' counts and shares take in part of that weight.", "These states are calculated without spin–orbit coupling, which would split Hf 5d."], "values": {"filled_shells": {"Hf 5d": {"electrons_per_atom": 2.9, "centre_eV": null, "lower_mark_eV": null, "upper_mark_eV": -0.6}, "Zn 3d": {"electrons_per_atom": 9.9, "centre_eV": -7.33, "lower_mark_eV": -7.4, "upper_mark_eV": -7.2}, "C 2p": {"electrons_per_atom": 3.4, "centre_eV": -3.16, "lower_mark_eV": -5.0, "upper_mark_eV": -1.8}}, "states_at_the_fermi_level_per_eV_per_atom": 0.29, "mean_states_per_eV_per_atom_in_ranges_from_the_fermi_level": {"−1.5 to 0 eV": 0.44, "−0.3 to 0 eV": 0.28, "0 to 0.3 eV": 0.31, "0 to 1.5 eV": 0.28}, "shares_at_the_fermi_level_percent": {"Hf 5d": 79, "C 2p": 11, "Zn 3d": 1, "the rest": 10}, "states_at_the_fermi_level_per_eV_per_atom_of_its_element": {"Hf 5d": 0.41, "Zn 3d": 0.026, "C 2p": 0.085}}, "structure": {"cell": {"a": 3.333, "b": 11.031, "c": 17.341}, "sites": [["Hf", "4a", 0, 0, 0], ["Hf", "4c", 0, 0.1506, 0.25], ["Hf", "8f", 0, 0.2745, 0.5785], ["Hf", "8f", 0, 0.4631, 0.1516], ["Zn", "4c", 0, 0.8405, 0.25], ["C", "8f", 0, 0.0899, 0.1219], ["C", "8f", 0, 0.3615, 0.0402]], "relaxed_in": "r²SCAN", "starting_structure": "a calculated one from the Alexandria database"}, "ground_state": {"method": "r²SCAN", "program": "our DFT code", "energy_above_hull_meV_per_atom": 5, "magnetic_order": "none"}, "notes_on_the_results": {"notes": ["Part of Hf 5d lies far down, among the s bands, which pull its lower mark down to −8.5 eV, and can pull its centre too, which comes out at −2.91 eV, so neither is given as a value.", "Within 1.5 eV of the Fermi level the density of states, per eV and atom and averaged over about 0.1 eV, is highest (0.63) at −1.05 eV. It stays above half of that from −1.68 to −0.23 eV, which reaches beyond those 1.5 eV. Within 1.5 eV of the Fermi level it is lowest (0.23) at +0.95 eV."]}, "run_times": {"this_property": ["Our DFT code, r²SCAN single point with density of states (22 atoms, 363 k-points, 1,764-point k-mesh for the density of states): 6.1 min on 16 vCPUs (Intel Xeon)."]}}